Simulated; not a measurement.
{"formula": "GdRh3Si2", "space_group": "P6/mmm", "property": "orbital make-up of the electronic states", "method": {"name": "r²SCAN, with Löwdin's projections of the states", "program": "our DFT code", "known_error": "In our tests on 61 crystals, our DFT code and VASP agreed within 0.05 eV on a centre and 1 point on a share nine times in ten, but another choice of orbitals often changes a share by 10 to 60% of itself, and typically moves a centre by 0.1 eV, or by 0.3 for an early metal's d and 0.7 for a metal's p."}, "notes": ["Our DFT code projects the states on free atoms' orbitals, made orthogonal by Löwdin's method, and our own script averages over energy, so counts and shares are approximate.", "A shell's centre is the mean energy of the middle 80% of its filled states, over all its element's atoms, and its marks are the means around their 10% and 90% points. Its count includes its share of the bonds, so a formally empty shell has one too.", "r²SCAN puts Gd's filled 4f states about 3 eV too high, and its empty ones too low.", "Energies are from the Fermi level, and states are counted down to −12 eV, or −17 for Gd 5d and Si 3p. A shell may have gaps between its marks, so its centre is a mean and needn't be a level. Weight in a distant band can pull a mark far out, and the centre too.", "Densities of states are of both spins, and are converged to about 5%, except beside narrow peaks and in dips. Those at the Fermi level are averaged over about 0.1 eV, so beside a steep edge they take in its tail.", "The rest of the states lies in shells that aren't named, such as most elements' outer s, or in no orbital, as between the atoms. Most metals' empty p shells aren't projected on, so their neighbours' counts and shares take in part of that weight.", "The d shell of Gd is wide enough to take in part of the neighbours' states, so its weight in the filled states and at the Fermi level can be too high.", "These states are calculated without spin–orbit coupling, which would split Gd 4f.", "The remaining notes are on the crystal's structure and ground state.", "A real form can lie above another if it is made at high pressure or temperature. DFT can also misrank two forms, as r²SCAN puts rutile above anatase, and hcp Co above bcc.", "r²SCAN can choose the wrong magnetic order in a metal."], "values": {"filled_shells": {"Gd 5d": {"electrons_per_atom": 2.0, "centre_eV": -2.96, "lower_mark_eV": -7.4, "upper_mark_eV": -0.7}, "Gd 4f": {"electrons_per_atom": 7.1, "centre_eV": -5.56, "lower_mark_eV": -5.6, "upper_mark_eV": -5.5}, "Rh 4d": {"electrons_per_atom": 8.4, "centre_eV": -3.2, "lower_mark_eV": -5.8, "upper_mark_eV": -1.4}, "Si 3p": {"electrons_per_atom": 2.7, "centre_eV": -4.34, "lower_mark_eV": -6.6, "upper_mark_eV": -1.1}}, "states_at_the_fermi_level_per_eV_per_atom": 0.24, "mean_states_per_eV_per_atom_in_ranges_from_the_fermi_level": {"−1.5 to 0 eV": 0.51, "−0.3 to 0 eV": 0.3, "0 to 0.3 eV": 0.24, "0 to 1.5 eV": 0.72}, "shares_at_the_fermi_level_percent": {"Rh 4d": 39, "Si 3p": 26, "Gd 5d": 20, "Gd 4f": 1, "the rest": 15}, "states_at_the_fermi_level_per_eV_per_atom_of_its_element": {"Gd 5d": 0.29, "Gd 4f": 0.018, "Rh 4d": 0.19, "Si 3p": 0.19}}, "structure": {"cell": {"a": 5.518, "c": 3.639}, "sites": [["Gd", "1a", 0, 0, 0], ["Rh", "3g", 0.5, 0, 0.5], ["Si", "2c", "1/3", "2/3", 0]], "relaxed_in": "r²SCAN", "starting_structure": "a calculated one from the Materials Project"}, "ground_state": {"method": "r²SCAN", "program": "our DFT code", "energy_above_hull_meV_per_atom": 51, "magnetic_order": "ferromagnetic"}, "notes_on_the_results": {"notes": ["Within 1.5 eV of the Fermi level the density of states, per eV and atom and averaged over about 0.1 eV, is highest (4.08) at the upper end of that range. Within 1.5 eV of the Fermi level it is lowest (0.23) at +0.05 eV.", "The remaining notes are on the crystal's structure and ground state.", "The crystal lies 51 meV per atom above another structure of this formula, one built by analogy with a form of CeRh₃Si₂, in space group Imma."]}, "run_times": {"this_property": ["Our DFT code, r²SCAN single point with density of states (6 atoms, 640 k-points, 3,528-point k-mesh for the density of states, spin-polarised): 29 s on 16 vCPUs (AMD EPYC)."]}}